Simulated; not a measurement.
{"formula": "BaGaF5", "space_group": "P2_12_12_1", "property": "point defect", "of": {"defect": "Ga vacancy"}, "method": {"name": "r²SCAN supercell at one k-point, searched from several starting structures in PBEsol, corrected for its size, and set against HSE06's band edges", "program": "VASP 6.6.1, with our DFT code for the band edges and the permittivity, and pydefect 0.10.1 for the correction"}, "notes": ["Charges from +3 to −3 were calculated, in a supercell of 112 atoms whose images lie 11.4 Å apart. There, at one mean-value k-point, away from Γ, VASP relaxed 63 defect structures with PBEsol, and then, with r²SCAN, the best at each charge that the defect held. A relaxation stops, often at its first step in the second functional, once it is predicted to gain under 4 meV more in the first or 8 meV in the second, and that gain is counted. One that runs out of steps may have up to 50 meV left. The size correction (after Kumagai and Oba) uses a static permittivity of 8.8 to 9.1 by axis.", "Only the nearest neighbours are listed, so longer bonds may be left out.", "The remaining notes are on the crystal's structure and ground state.", "The gap of a halide in r²SCAN is typically 25 to 35% too narrow, by our tests."], "caution": "Some of these results are doubtful; see the notes after them.", "structure": {"cell": {"a": 4.93, "b": 5.679, "c": 13.933}, "sites": [["Ba", "4a", 0.2243, 0.1561, 0.1586], ["Ga", "4a", 0.1802, 0.1428, 0.4152], ["F", "4a", 0.0158, 0.8619, 0.002], ["F", "4a", 0.0356, 0.8945, 0.4846], ["F", "4a", 0.1189, 0.648, 0.1701], ["F", "4a", 0.1612, 0.0731, 0.8295], ["F", "4a", 0.1905, 0.6018, 0.8447]], "relaxed_in": "r²SCAN", "starting_structure": "a measured one from the Crystallography Open Database"}, "values": {"stable_charges": null, "transition_levels": null, "formation_energy_with_fermi_level_at_valence_band_top_eV": null, "formation_energy_with_fermi_level_in_mid_gap_eV": null}, "ground_state": {"method": "r²SCAN", "program": "our DFT code", "energy_above_hull_meV_per_atom": 0, "magnetic_order": "none"}, "notes_on_the_results": {"notes": ["The band edges are HSE06's, by our DFT code, 8.5 eV apart. Aligned by the mean electrostatic potential, HSE06's valence-band top lies 1.07 eV below r²SCAN's, and its conduction-band bottom 0.39 eV above r²SCAN's, whose gap is 7.08 eV with the supercell's settings. Unless it is said below, a deep level stays put while those edges move, so its depth changes by that edge's shift.", "The defect's levels aren't settled, since at a charge of +1 and −1 a run didn't finish or didn't settle.", "The study goes on without counting those runs of the defect, so none of the numbers below is settled. As the Fermi level rises through the gap, the defect's charge goes from +2 to +1, then 0, then −2, then −3. (+2/+1) lies 0.71 eV above the valence-band top and 7.83 eV below the conduction-band bottom. (+1/0) lies 1.37 eV above the valence-band top and 7.17 eV below the conduction-band bottom. (0/−2) isn't settled: it comes out 2.12 eV above the valence-band top and 6.42 eV below the conduction-band bottom, but would move towards the trapped hole's level by as much as that one is too deep, divided by its change of charge. The crossing (0/−3) doesn't depend on that, and lies 2.98 eV above the valence-band top. (−2/−3) lies 4.69 eV above the valence-band top and 3.85 eV below the conduction-band bottom: its hole traps itself on a single F (one with 2 Ba neighbours). That comes from the closed shell's own orbital, counted from the band edge, which avoids the self-interaction that spreads such a carrier. This level moves with that edge, so HSE06's shift is no part of its depth.", "At a charge of −3, its 6 nearest F (at first 1.85 to 1.95 Å away) move by 0.2 to 0.5 Å outwards. At a charge of 0, with one unpaired electron and 98% of the atoms' spin on two F, one F atom nearby moves 2.1 Å, into the empty site, and then has 2 F at 1.59 to 1.82 Å. At a charge of +1, one F atom nearby moves 2.1 Å, into the empty site, and then has 2 F at 1.62 to 1.80 Å, while one other F atom moves 1.6 Å, and 4 atoms have between them formed 2 F–F bonds of 1.53 to 1.62 Å. At a charge of +2, with one unpaired electron and 92% of the atoms' spin on two F, one F atom nearby moves 2.1 Å, and then has 1 F at 1.54 Å, while 2 other F atoms move 1.1 to 1.5 Å, and 4 atoms have between them formed 2 F–F bonds of 1.51 to 1.54 Å. At a charge of −2 the defect has the trapped hole. 94% of its orbital is on one F. The F's 2 bonds to Ba, of 2.41 to 2.44 Å, lengthen by between 0.32 and 0.40 Å. The F moves 0.44 Å relative to those neighbours.", "Formation energy, not settled: −0.03 eV with the Fermi level in mid-gap (2.18 eV at the valence-band top and −12.42 eV at the conduction-band bottom), under the conditions of growth that favour the defect most, with a chemical potential, counted from the element at 0 K, of −8.88 eV for Ga, in equilibrium with F₂ gas at 1000 K and 1 bar and solid BaF₂ from the Materials Project. Under the conditions that favour it least, it costs 8.88 eV more. Where the energy is below zero, the defect would form until it had moved the Fermi level.", "At a charge of −2 the defect can capture an electron from the conduction-band bottom, which frees 3.85 eV. Its luminescence isn't settled, since its levels aren't, so these numbers are only for information. The atoms then move, by 6.7 amu^½ Å in mass-weighted distance, and give 1.95 eV to phonons, so the emission peaks at 1.90 eV. Of that relaxation, 0.57 eV is the correction for the cell's size, mostly for the ions' polarisation beyond it. The motion and its forces are only those within the cell. By the forces that set off that motion, the phonons' mean energy is 29 meV, and so the Huang–Rhys factor is 68. That makes the band 0.56 eV wide at half its height in the cold, and 0.78 eV at 300 K. The two states' parabolas cross 0.46 eV up, which is the classical barrier to capture without light. Any error in HSE06's gap passes into these energies.", "At a charge of +3, +1 and −1 at least one starting structure didn't settle, or rearranged the whole cell, and is left out. At a charge of −1 or above, the vacancy's holes can bond the anions around it in many ways. So further starting structures brought those anions together, or moved one towards the empty site. The most promising new structures, if any, were also relaxed in r²SCAN, and count where it finds them clearly lower. A still lower one isn't ruled out.", "The remaining notes are on the crystal's structure and ground state.", "Learned potentials relaxed some other structures of this formula and put them higher, and DFT didn't calculate them, so one may still be lower."], "on_the_method": {"known_error": "This sort of defect wasn't checked systematically, but donors' levels deeper than 0.1 eV were 0.4 eV from measured ones on average, and anion vacancies' 0.6 eV; formation energies were 0.5 eV off for Schottky and Frenkel pairs, nearly all in halides, and a like calculation of neutral oxygen vacancies was 0.8 eV off."}}, "run_times": {"this_property": ["Our DFT code, r²SCAN single point (28 atoms, 24 k-points): 24 s on 4 vCPUs (AMD EPYC).", "Our DFT code, HSE06 single point with band energies (28 atoms, 18 k-points, bands at 1 k-point): 2.1 min on 16 vCPUs (AMD EPYC).", "Our DFT code, r²SCAN single point with band energies (28 atoms, 64 k-points, bands at 4 k-points): 36 s on 4 vCPUs (AMD EPYC).", "Our DFT code, r²SCAN DFPT Γ-point phonons, permittivity and Born charges with their ground state (28 atoms, 24 k-points, further k-points of its own for the field's response): 1.9 min on 16 vCPUs (AMD EPYC).", "pydefect, finite-size charge corrections, 62 runs: 2 to 4 s each on 4 vCPUs, summing to 2.6 min.", "Its runs, timed or not, include those on the perfect crystal, and any on an element, but not those behind its hull of competing phases."]}}